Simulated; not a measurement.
{"property": "binding energies and charge levels of a defect pair", "host": "β-Si₃N₄", "formula": "Si3N4", "space_group": "P6_3/m", "defect": "P on a site of Si next to a vacancy of Si", "symbol": "P_Si–v_Si", "method": "The defects' values and the gaps are calculated by DFT, and not measured. The main ones are the hybrid HSE06's, with PBE0's and r²SCAN's beside them where those were obtained. The program is the DFT code, a plane-wave PAW code, at 420 eV, with one mean-value k-point in each supercell. In every functional the cell is held at r²SCAN's lattice, and the host's sites and the distances between them are r²SCAN's. At each charge r²SCAN relaxed many starts in the small cell (sites, bonds made or broken, spins and random moves), and the best of those in the main cell. HSE06 then relaxed the best few at the charges that might be stable, with further starts where a carrier might settle on one atom. PBE0, whose gap is wider, relaxed HSE06's lowest states again. Charged cells have Kumagai and Oba's correction (Phys. Rev. B 89, 195205), by our own code, with the static permittivity. Band edges are the perfect crystal's in the same functional, a hybrid's from a coarse mesh plus r²SCAN's change to a fine one, and they aren't shifted to the measured gap. As a check of the size, r²SCAN's lowest structures were relaxed again in the large cell. There is no spin–orbit coupling, dispersion term or vibrational energy. Each run's spin is collinear and fixed. Open shells with no net spin were tried only on dangling bonds in a covalent crystal, or where some moments had turned over by themselves. Holes on separate anions were mostly tried only with parallel spins, so their net spin is undecided.", "known_error": "Against 60 measured levels of pairs, most of them in Si and none a deep one in an oxide, this method's HSE06 missed by 0.09 eV on average and by at most 0.42, so close levels or spins may be in the wrong order, and 14 of the 60 came out metastable or at or beyond a band's edge. Against 18 measured binding energies HSE06 missed by 0.21 eV on average and by at most 0.74, nearly always binding too strongly. Other functionals' values weren't checked against measurements. Levels in wide-gap oxides and nitrides are probably less sure, since they move with the share of exact exchange. The large cell moved about 95% of r²SCAN's levels and bindings by 0.09 eV or less, though it tends to move a layered host's further. Searching 61 defects again, with three times the random moves, found a lower state in HSE06 for 5 of them, by 0.2 to 0.5 eV, and at 7 of 183 stable charges.", "definitions": "The two parts are nearest neighbours of their kinds of site, and an interstitial lies beside its partner or on an atom beside it. A binding energy is the separate parts' energy less the pair's, so it's positive where they attract. At a fixed charge the parts share it in the cheapest way that their counted states allow, which may leave a hole (h⁺) or an electron (e⁻) to the crystal. At a given Fermi level each has its own stable charge, and electrons come and go at that level. A neutral defect is the lowest of its neutral state and its charged ones with their carriers given to the crystal, at the band's edge or self-trapped. Each charge has the lowest sites, shape and spin that were found for it, so a level may join states on unlike sites. Levels are thermodynamic. Stable charges, structures and unlabelled values are HSE06's. A level at or just beyond an edge is of a localised state, and may lie inside the real gap, above all where HSE06's is too narrow. Another functional's values are for the same charges, from its own valence band, and may lie outside its own gap. They're left out where no such state was obtained in it, or its lowest isn't counted. A state isn't counted if a carrier has over 30% of its weight spread on the far half of the atoms, so shallow, hydrogen-like levels are missing, and such a donor or acceptor shows as charged across the gap. Nor is one in which the host breaks down at an extreme charge, by joining its anions with more holes than the parts bring or by further atoms leaving their sites, though most that have a milder charge's shape do count, as do most pairs with v_O at +2. Such states weren't searched in full. A state's energy is its cell's less the perfect cell's, with its electrons exchanged at the valence band's top and no reservoir for its atoms. Its nearest atoms are in Å from its middle. An atom's moment is the spin in its share of the cell, which can be a neighbour's dangling bond's. A small v is a vacancy.", "notes_with_values_in_HSE06_unless_they_name_another_method": ["Some of these results are doubtful; see the notes after them."], "band_gap_eV": {"HSE06": 5.78, "PBE0": 6.54, "r2SCAN": 4.99}, "binding_energies": {"at_fixed_charge": [{"reaction": "P_Si(+1) + v_Si(0) → P_Si–v_Si(+1)", "binding_eV": {"HSE06": 0.59, "PBE0": 0.58, "r2SCAN": 0.73, "r2SCAN_in_the_large_cell": 0.69}}, {"reaction": "P_Si(+1) + v_Si(-1) → P_Si–v_Si(0)", "binding_eV": {"HSE06": 1.57, "PBE0": 1.57, "r2SCAN": 1.54, "r2SCAN_in_the_large_cell": 1.54}}, {"reaction": "P_Si(+1) + v_Si(-2) → P_Si–v_Si(-1)", "binding_eV": {"HSE06": 2.0, "PBE0": 2.0, "r2SCAN": 1.99, "r2SCAN_in_the_large_cell": 2.02}}, {"reaction": "P_Si(+1) + v_Si(-3) → P_Si–v_Si(-2)", "binding_eV": {"HSE06": 2.3, "PBE0": 2.3, "r2SCAN": 2.28, "r2SCAN_in_the_large_cell": 2.35}}, {"reaction": "P_Si(+1) + v_Si(-4) → P_Si–v_Si(-3)", "binding_eV": {"HSE06": 2.9, "PBE0": 2.9, "r2SCAN": 2.89, "r2SCAN_in_the_large_cell": 2.92}}, {"reaction": "P_Si(-1) + v_Si(-4) → P_Si–v_Si(-5)", "binding_eV": {"HSE06": -0.46, "PBE0": -0.47, "r2SCAN": -0.57, "r2SCAN_in_the_large_cell": -0.67}}], "by_fermi_level_in_HSE06": [{"fermi_level": "the valence band's top", "reaction": "P_Si(+1) + v_Si(0) → P_Si–v_Si(+1)", "binding_eV": {"HSE06": 0.59}}, {"fermi_level": "mid-gap", "reaction": "P_Si(+1) + v_Si(-2) + 2 e⁻ → P_Si–v_Si(-3)", "binding_eV": {"HSE06": 2.23}}, {"fermi_level": "the conduction band's bottom", "reaction": "P_Si(-3) + v_Si(-4) → P_Si–v_Si(-5) + 2 e⁻", "binding_eV": {"HSE06": -2.03}}], "between_neutral_defects_in_HSE06": {"binding_eV": {"HSE06": 5.08}, "with_their_carriers_in_the_crystal": []}}, "stable_charges_in_HSE06": [1, 0, -1, -2, -3, -5], "charge_transition_levels": [{"transition": "(+1/0)", "above_valence_band_eV": {"HSE06": 0.23, "PBE0": 0.61, "r2SCAN": -0.17, "r2SCAN_in_the_large_cell": -0.21}, "below_conduction_band_in_HSE06_eV": 5.54}, {"transition": "(0/-1)", "above_valence_band_eV": {"HSE06": 1.26, "PBE0": 1.64, "r2SCAN": 0.7, "r2SCAN_in_the_large_cell": 0.7}, "below_conduction_band_in_HSE06_eV": 4.52}, {"transition": "(-1/-2)", "above_valence_band_eV": {"HSE06": 2.76, "PBE0": 3.14, "r2SCAN": 1.82, "r2SCAN_in_the_large_cell": 1.91}, "below_conduction_band_in_HSE06_eV": 3.01}, {"transition": "(-2/-3)", "above_valence_band_eV": {"HSE06": 2.79, "PBE0": 3.17, "r2SCAN": 2.24, "r2SCAN_in_the_large_cell": 2.34}, "below_conduction_band_in_HSE06_eV": 2.99}, {"transition": "(-3/-5)", "above_valence_band_eV": {"HSE06": 5.7, "PBE0": 6.09, "r2SCAN": 5.07, "r2SCAN_in_the_large_cell": 5.14}, "below_conduction_band_in_HSE06_eV": 0.08}], "levels_of_metastable_charges_between": [{"transition": "(-4/-5)", "above_valence_band_eV": {"HSE06": 4.99, "r2SCAN": 4.45}, "below_conduction_band_in_HSE06_eV": 0.79}], "parts_alone": {"P_Si": {"stable_charges_in_HSE06": [1, -1, -3], "charge_transition_levels": [{"transition": "(+1/-1)", "above_valence_band_eV": {"HSE06": 4.02, "PBE0": 4.4, "r2SCAN": 3.34, "r2SCAN_in_the_large_cell": 3.34}, "below_conduction_band_in_HSE06_eV": 1.76}, {"transition": "(-1/-3)", "above_valence_band_eV": {"HSE06": 4.99, "PBE0": 5.38, "r2SCAN": 4.32, "r2SCAN_in_the_large_cell": 4.34}, "below_conduction_band_in_HSE06_eV": 0.79}], "levels_of_metastable_charges_between": [{"transition": "(+1/0)", "above_valence_band_eV": {"HSE06": 4.73, "r2SCAN": 4.01}, "below_conduction_band_in_HSE06_eV": 1.05}, {"transition": "(0/-1)", "above_valence_band_eV": {"HSE06": 3.31, "r2SCAN": 2.67}, "below_conduction_band_in_HSE06_eV": 2.47}, {"transition": "(-1/-2)", "above_valence_band_eV": {"HSE06": 5.28, "PBE0": 5.67, "r2SCAN": 4.54, "r2SCAN_in_the_large_cell": 4.56}, "below_conduction_band_in_HSE06_eV": 0.49}, {"transition": "(-2/-3)", "above_valence_band_eV": {"HSE06": 4.7, "PBE0": 5.08, "r2SCAN": 4.1, "r2SCAN_in_the_large_cell": 4.12}, "below_conduction_band_in_HSE06_eV": 1.08}]}, "v_Si": {"stable_charges_in_HSE06": [0, -1, -2, -3, -4], "charge_transition_levels": [{"transition": "(0/-1)", "above_valence_band_eV": {"HSE06": 1.21, "PBE0": 1.6, "r2SCAN": 0.64, "r2SCAN_in_the_large_cell": 0.64}, "below_conduction_band_in_HSE06_eV": 4.56}, {"transition": "(-1/-2)", "above_valence_band_eV": {"HSE06": 1.69, "PBE0": 2.08, "r2SCAN": 1.14, "r2SCAN_in_the_large_cell": 1.18}, "below_conduction_band_in_HSE06_eV": 4.08}, {"transition": "(-2/-3)", "above_valence_band_eV": {"HSE06": 3.06, "PBE0": 3.43, "r2SCAN": 2.12, "r2SCAN_in_the_large_cell": 2.25}, "below_conduction_band_in_HSE06_eV": 2.72}, {"transition": "(-3/-4)", "above_valence_band_eV": {"HSE06": 3.39, "PBE0": 3.77, "r2SCAN": 2.85, "r2SCAN_in_the_large_cell": 2.91}, "below_conduction_band_in_HSE06_eV": 2.39}]}}, "states": [{"method": "HSE06", "charge": 3, "stable_for_fermi_levels_eV": null, "net_spin_μB": 2, "structure": "One P lies 0.72 Å from a 4-fold site of Si, with 3 N at 1.51 to 1.60 Å. A 4-fold site of Si is empty, 3.01 Å from the P. Of the host's other atoms, these have drawn together: N–N from 2.91 to 1.25 Å. Its largest moments, in μB, are 0.85 on N and 0.80 on N.", "energy_eV": {"HSE06": 529.168}, "of_which_Kumagai_Oba_correction_eV": 1.374}, {"method": "HSE06", "charge": 2, "stable_for_fermi_levels_eV": null, "net_spin_μB": 3, "structure": "One P lies 0.61 Å from a 4-fold site of Si, with 3 N at 1.51 to 1.61 Å. A 4-fold site of Si is empty, 2.95 Å from the P. Of the host's other atoms, these have drawn together: N–N from 2.91 to 1.37 Å. Its largest moments, in μB, are 0.84 on N, 0.81 on N, 0.51 on N and 0.32 on N.", "energy_eV": {"HSE06": 528.704}, "of_which_Kumagai_Oba_correction_eV": 0.524}, {"method": "HSE06", "charge": 1, "stable_for_fermi_levels_eV": [0.0, 0.23], "net_spin_μB": 2, "structure": "One N lies between the sites, with 1 N at 1.42 Å and 2 Si at 1.83 to 1.89 Å. One P lies on a 4-fold site of Si, with 4 N at 1.55 to 1.69 Å. A 4-fold site of Si is empty, 2.83 Å from the N and 3.04 Å from the P. A 3-fold site of N is empty, 1.12 Å from the N and 4.27 Å from the P. The two empty sites are 1.73 Å apart. Those two atoms are 5.32 Å apart. Of the host's other atoms, these have drawn together: Si–N from 3.11 to 1.75 Å. Of the host's other atoms, these have drawn apart: Si–N from 1.73 to 2.65 Å. Its largest moments, in μB, are 0.80 on N and 0.67 on N.", "energy_eV": {"HSE06": 527.603}, "of_which_Kumagai_Oba_correction_eV": 0.058, "nearest_atoms": ["N 1.25 -1.85 -0.37", "P -1.01 2.72 1.12", "N 1.99 -3.06 -0.38", "N -0.80 1.19 1.19", "N 0.51 3.44 1.07", "N -1.81 3.24 -0.27", "N -1.82 3.27 2.49", "Si -0.54 -2.26 -0.37", "N -1.99 -1.28 -0.38", "Si 2.35 -0.32 -0.37", "N -0.99 1.13 -1.97"], "next_state_found": {"method": "HSE06", "higher_by_eV": {"HSE06": 0.06}, "net_spin_μB": 2, "structure": "One N lies between the sites, with 1 N at 1.41 Å and 2 Si at 1.83 to 1.89 Å. One P lies on a 4-fold site of Si, with 4 N at 1.53 to 1.70 Å. A 4-fold site of Si is empty, 2.82 Å from the N and 2.87 Å from the P. A 3-fold site of N is empty, 1.12 Å from the N and 3.37 Å from the P. The two empty sites are 1.73 Å apart. Those two atoms are 4.06 Å apart. Of the host's other atoms, these have drawn together: Si–N from 3.11 to 1.75 Å. Of the host's other atoms, these have drawn apart: Si–N from 1.73 to 2.64 Å. Its largest moments, in μB, are 0.82 on N and 0.67 on N."}}, {"method": "HSE06", "charge": 0, "stable_for_fermi_levels_eV": [0.23, 1.26], "net_spin_μB": 1, "structure": "One N lies between the sites, with 1 N at 1.50 Å and 2 Si at 1.72 to 1.77 Å. One P lies on a 4-fold site of Si, with 4 N at 1.54 to 1.69 Å. A 4-fold site of Si is empty, 2.74 Å from the N and 2.88 Å from the P. A 3-fold site of N is empty, 1.04 Å from the N and 3.37 Å from the P. The two empty sites are 1.73 Å apart. Those two atoms are 4.00 Å apart. Of the host's other atoms, these have drawn together: Si–N from 3.11 to 1.79 Å. Of the host's other atoms, these have drawn apart: Si–N from 1.73 to 2.59 Å. Its largest moments, in μB, are 0.82 on N.", "energy_eV": {"HSE06": 527.837}, "of_which_Kumagai_Oba_correction_eV": 0, "nearest_atoms": ["N 1.16 -1.16 0.72", "P -0.85 0.76 -2.16", "N 1.95 -2.43 0.72", "N -0.83 1.69 -0.93", "Si -0.51 -1.60 0.73", "N 0.48 -0.27 -2.15", "N -0.89 1.61 -3.62", "N -2.17 -0.29 -2.20", "Si 2.24 0.25 0.72", "N -2.01 -0.64 0.73", "N -0.82 1.71 2.28"], "next_state_found": {"method": "HSE06", "higher_by_eV": {"HSE06": 0.02}, "net_spin_μB": 1, "structure": "One N lies between the sites, with 1 N at 1.50 Å and 2 Si at 1.73 to 1.77 Å. One P lies on a 4-fold site of Si, with 4 N at 1.55 to 1.69 Å. A 4-fold site of Si is empty, 2.75 Å from the N and 3.04 Å from the P. A 3-fold site of N is empty, 1.05 Å from the N and 4.27 Å from the P. The two empty sites are 1.73 Å apart. Those two atoms are 5.25 Å apart. Of the host's other atoms, these have drawn together: Si–N from 3.11 to 1.79 Å. Of the host's other atoms, these have drawn apart: Si–N from 1.73 to 2.59 Å. Its largest moments, in μB, are 0.80 on N."}}, {"method": "HSE06", "charge": -1, "stable_for_fermi_levels_eV": [1.26, 2.76], "net_spin_μB": 0, "structure": "One N lies between the sites, with 1 N at 1.50 Å and 2 Si at 1.73 to 1.77 Å. One P lies on a 4-fold site of Si, with 4 N at 1.54 to 1.70 Å. A 4-fold site of Si is empty, 2.75 Å from the N and 3.02 Å from the P. A 3-fold site of N is empty, 1.05 Å from the N and 4.26 Å from the P. The two empty sites are 1.73 Å apart. Those two atoms are 5.23 Å apart. Of the host's other atoms, these have drawn together: Si–N from 3.11 to 1.78 Å. Of the host's other atoms, these have drawn apart: Si–N from 1.73 to 2.60 Å.", "energy_eV": {"HSE06": 529.096}, "of_which_Kumagai_Oba_correction_eV": 0.341, "nearest_atoms": ["N 1.21 -1.81 -0.37", "P -1.00 2.70 1.11", "N 2.00 -3.08 -0.37", "N -0.78 1.18 1.23", "Si -0.46 -2.24 -0.38", "N -1.80 3.19 -0.28", "N 0.53 3.42 1.08", "N -1.81 3.26 2.50", "Si 2.28 -0.40 -0.37", "N -1.98 -1.30 -0.36", "N -0.75 1.06 -1.90"], "next_state_found": {"method": "HSE06", "higher_by_eV": {"HSE06": 0.03}, "net_spin_μB": 0, "structure": "One N lies between the sites, with 1 N at 1.50 Å and 2 Si at 1.72 to 1.77 Å. One P lies on a 4-fold site of Si, with 4 N at 1.53 to 1.69 Å. A 4-fold site of Si is empty, 2.74 Å from the N and 2.89 Å from the P. A 3-fold site of N is empty, 1.04 Å from the N and 3.38 Å from the P. The two empty sites are 1.73 Å apart. Those two atoms are 4.00 Å apart. Of the host's other atoms, these have drawn together: Si–N from 3.11 to 1.78 Å. Of the host's other atoms, these have drawn apart: N–Si from 1.73 to 2.59 Å."}}, {"method": "HSE06", "charge": -2, "stable_for_fermi_levels_eV": [2.76, 2.79], "net_spin_μB": 1, "structure": "One Si lies between the sites, with 4 N at 1.65 to 1.79 Å. One P lies on a 4-fold site of Si, with 4 N at 1.53 to 1.70 Å. A 4-fold site of Si is empty, 2.21 Å from the Si and 2.89 Å from the P. A 4-fold site of Si is empty, 1.04 Å from the Si and 4.20 Å from the P. The two empty sites are 3.00 Å apart. Those two atoms are 3.68 Å apart. Its largest moments, in μB, are 0.73 on N and 0.15 on N.", "energy_eV": {"HSE06": 531.858}, "of_which_Kumagai_Oba_correction_eV": 1.09, "nearest_atoms": ["Si 0.87 0.42 -0.73", "P -0.91 -0.96 2.17", "N -1.74 -1.41 0.97", "N -0.68 0.96 -0.70", "N -0.69 0.71 2.21", "N 0.65 -1.60 2.21", "N -1.63 -1.42 3.64", "N 0.71 3.19 -0.72", "N 1.75 0.84 -2.19", "N 1.74 0.82 0.75", "N 0.92 -1.36 -0.73", "N -1.79 -1.37 -2.28"], "next_state_found": {"method": "HSE06", "higher_by_eV": {"HSE06": 0.13}, "net_spin_μB": 1, "structure": "One P lies on a 4-fold site of Si, with 4 N at 1.53 to 1.71 Å. A 4-fold site of Si is empty, 2.88 Å from the P. Its largest moments, in μB, are 0.77 on N."}}, {"method": "HSE06", "charge": -3, "stable_for_fermi_levels_eV": [2.79, 5.7], "net_spin_μB": 0, "structure": "One P lies between the sites, with 4 N at 1.50 to 1.72 Å. A 4-fold site of Si is empty, 2.13 Å from the P. A 4-fold site of Si is empty, 1.09 Å from the P. The two empty sites are 3.00 Å apart.", "energy_eV": {"HSE06": 534.646}, "of_which_Kumagai_Oba_correction_eV": 2.167, "nearest_atoms": ["P 0.51 0.08 0.00", "N -0.91 0.55 0.00", "N 0.68 -1.63 0.00", "N 1.42 0.50 -1.40", "N 1.42 0.50 1.40", "N 0.53 2.99 0.00", "N -2.06 -1.74 1.60", "N -2.06 -1.74 -1.60"], "next_state_found": {"method": "HSE06", "higher_by_eV": {"HSE06": 0.06}, "net_spin_μB": 0, "structure": "One Si lies between the sites, with 4 N at 1.63 to 1.80 Å. One P lies on a 4-fold site of Si, with 4 N at 1.51 to 1.70 Å. A 4-fold site of Si is empty, 2.13 Å from the Si and 2.94 Å from the P. A 4-fold site of Si is empty, 1.05 Å from the Si and 2.95 Å from the P. The two empty sites are 3.00 Å apart. Those two atoms are 3.10 Å apart."}}, {"method": "HSE06", "charge": -4, "stable_for_fermi_levels_eV": null, "net_spin_μB": 1, "structure": "One P lies between the sites, with 3 N at 1.54 to 1.75 Å. A 4-fold site of Si is empty, 1.58 Å from the P. A 4-fold site of Si is empty, 1.58 Å from the P. The two empty sites are 2.91 Å apart. Its largest moments, in μB, are 0.45 on P, 0.10 on N and 0.10 on N.", "energy_eV": {"HSE06": 541.052}, "of_which_Kumagai_Oba_correction_eV": 3.639}, {"method": "HSE06", "charge": -5, "stable_for_fermi_levels_eV": [5.7, 5.78], "net_spin_μB": 0, "structure": "One P lies between the sites, with 3 N at 1.65 to 1.81 Å. A 4-fold site of Si is empty, 1.56 Å from the P. A 4-fold site of Si is empty, 1.57 Å from the P. The two empty sites are 2.91 Å apart. Of the host's other atoms, these have drawn together: Si–N from 3.11 to 1.90 Å.", "energy_eV": {"HSE06": 546.037}, "of_which_Kumagai_Oba_correction_eV": 5.519, "nearest_atoms": ["P -0.35 -0.16 0.00", "N 0.85 -1.29 0.00", "N -1.48 -0.70 1.30", "N -1.48 -0.70 -1.30", "N 1.02 -0.53 3.04", "N 1.01 -0.53 -3.05", "N 0.00 1.99 -1.45", "N -0.01 1.99 1.46"], "next_state_found": {"method": "HSE06", "higher_by_eV": {"HSE06": 0.29}, "net_spin_μB": 0, "structure": "One P lies between the sites, with 3 N at 1.58 to 1.87 Å. A 4-fold site of Si is empty, 1.38 Å from the P. A 4-fold site of Si is empty, 2.47 Å from the P. The two empty sites are 3.05 Å apart."}}, {"method": "HSE06", "charge": -6, "stable_for_fermi_levels_eV": null, "net_spin_μB": 1, "structure": "One P lies between the sites, with 2 N at 1.68 to 1.81 Å. A 4-fold site of Si is empty, 2.70 Å from the P. A 4-fold site of Si is empty, 1.42 Å from the P. The two empty sites are 3.05 Å apart. Of the host's other atoms, these have drawn together: Si–N from 3.11 to 1.77 Å. Of the host's other atoms, these have drawn apart: Si–N from 1.73 to 2.82 Å. Its largest moments, in μB, are 0.54 on P and 0.13 on N.", "energy_eV": {"HSE06": 553.227}, "of_which_Kumagai_Oba_correction_eV": 7.825}], "search": {"charges_tried": [-7, -6, -5, -4, -3, -2, -1, 0, 1, 2, 3], "r2SCAN_relaxations_in_the_small_cell": 705, "r2SCAN_relaxations_in_the_main_cell": 88, "HSE06_relaxations": 41}, "host_crystal": {"lattice": "relaxed in r²SCAN", "primitive_cell_Å": ["0.0000 0.0000 -2.9056", "3.8027 -6.5865 0.0000", "-7.6055 0.0000 0.0000"], "atoms_Å": ["Si -4.0126 -3.9121 -2.1792", "Si 0.2099 -2.6744 -0.7264", "Si 1.3817 -5.4311 -0.7264", "Si -5.1844 -1.1554 -2.1792", "Si -2.2112 -1.5190 -2.1792", "Si -1.5916 -5.0676 -0.7264", "N -3.8027 -2.1955 -2.1792", "N 0.0000 -4.3910 -0.7264", "N -2.4278 -4.6168 -2.1792", "N -1.3750 -1.9697 -0.7264", "N -4.8211 -4.4109 -0.7264", "N 1.0184 -2.1756 -2.1792", "N 1.4094 -6.3806 -2.1792", "N -5.2121 -0.2059 -0.7264"], "static_permittivity_in_r2SCAN_xx_yy_zz": [7.7, 7.7, 7.7], "supercells": {"small": {"atoms": 84, "nearest_image_Å": 9.6}, "main": {"atoms": 168, "nearest_image_Å": 13.2, "matrix": [[0, 2, 1], [0, 1, -1], [-4, -1, 0]], "k_point": [0.105, -0.188, -0.292]}, "large": {"atoms": 336, "nearest_image_Å": 16.3}}}, "notes_on_the_results": {"notes_with_values_in_HSE06_unless_they_name_another_method": ["P_Si–v_Si(+1) has more of the host's atoms off their sites than at -3, so its further carriers may be held by the rearranged host as much as by the defect.", "P_Si–v_Si(0) has more of the host's atoms off their sites than at -3, so its further carriers may be held by the rearranged host as much as by the defect.", "P_Si–v_Si(-1) has more of the host's atoms off their sites than at -3, so its further carriers may be held by the rearranged host as much as by the defect.", "P_Si–v_Si(-2) has more of the host's atoms off their sites than at -3, so its further carriers may be held by the rearranged host as much as by the defect.", "P_Si–v_Si(-5) moves, in r²SCAN, by +0.24 eV in the large cell, so its energy isn't converged with the size.", "P_Si–v_Si(-5) has a charge correction of 5.5 eV, so its energy is less sure.", "P_Si–v_Si(-5) fits a point charge poorly, so its correction may be off by 0.2 eV, by a rough estimate.", "In r²SCAN, at some Fermi levels, the atoms of P_Si–v_Si are lower as another defect of charge +2, which isn't counted. There: One N lies 0.77 Å from a 4-fold site of Si, with 2 N at 1.39 to 1.43 Å. One P lies on a 4-fold site of Si, with 4 N at 1.54 to 1.69 Å. A 3-fold site of N is empty, 1.66 Å from the N and 4.42 Å from the P. Those two atoms are 3.53 Å apart. Of the host's other atoms, these have drawn together: Si–N from 3.11 to 1.95 Å. Its largest moments, in μB, are 0.57 on N, 0.15 on N and 0.13 on N.", "P_Si–v_Si(+3) has a state in which atoms of the host have joined or left their sites to take the further holes, which isn't counted. It would lie under the less positive charges for a Fermi level below 0.77 eV.", "P_Si(-3) has more electrons than such parts usually hold, near the conduction band, so some may be the host's own.", "v_Si(-4) has a charge correction of 3.8 eV, so its energy is less sure.", "In r²SCAN, at some Fermi levels, the atoms of v_Si are lower as another defect of charge +2, which isn't counted. There: One N lies 0.34 Å from a 4-fold site of Si, with 2 N at 1.38 Å. A 3-fold site of N is empty, 1.83 Å from the N.", "v_Si(+1) has a state in which atoms of the host have joined or left their sites to take the further holes, which isn't counted. It would lie under the less positive charges for a Fermi level below 1.04 eV.", "v_Si(+2) has a state in which atoms of the host have joined or left their sites to take the further holes, which isn't counted. It would lie under the less positive charges for a Fermi level below 1.16 eV."]}, "run_times": ["search of many r²SCAN relaxations, four at a time, in the small cell, 17 runs (83 to 84 atoms): 618 to 1,971 s each on 16 vCPUs (AMD EPYC).", "r²SCAN relaxation, in the main cell, 90 runs: 39 to 297 s each on 8 vCPUs (AMD EPYC, Intel Xeon).", "HSE06 band edges, in the primitive cell (14 atoms): 13 s on 32 vCPUs (AMD EPYC).", "r²SCAN band edges, in the primitive cell, 2 runs (14 atoms): 4 to 16 s each on 32 vCPUs (AMD EPYC).", "HSE06 relaxation, in the main cell, 42 runs: 5 to 19 s each on one H100.", "r²SCAN relaxation, in the large cell: 35 s on 32 vCPUs (AMD EPYC).", "r²SCAN relaxation, in the large cell, 6 runs: 5 to 10 s each on one H100.", "PBE0 relaxation, in the main cell, 7 runs: 5 to 11 s each on one H100.", "PBE0 band edges, in the primitive cell (14 atoms): 11 s on 32 vCPUs (AMD EPYC)."]}